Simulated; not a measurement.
{"formula": "KPbRhO4", "space_group": "Imma", "property": "relaxed structure and formation energy", "method": {"name": "r²SCAN", "program": "dft", "known_error": "On oxides and halides in our tests, it missed measured formation enthalpies by 0.07 eV per atom and volumes by 1% on average. Its competing phases and elements may have used any of our builds. Put on one zero, their energies agreed within 0.13 meV per atom in nine of ten, but about one magnetic run in fifty ended in another state."}, "notes": ["A learned potential took the relaxation's first steps, and DFT finished it. No distortion of lower symmetry was looked for, except any that an order of spins or orbitals brings, so the crystal may be unstable against one.", "The values with spin–orbit coupling rest on a further run, with no atom moved. All the others leave it out. In our tests on four compounds of Pb, formation energies lay 0.12 eV per atom below measured enthalpies on average without the coupling, and 0.03 below with it.", "The hull is built from a list of measured and predicted phases of these elements, in the same method. Most of those were relaxed by a learned potential and then loosely by DFT, which in a few left the potential's cell as it was.", "In our tests the cohesive energies of 22 transition metals missed by 0.4 eV per atom on average, and a compound carries its elements' errors in proportion.", "Without spin–orbit coupling, which lowers free atoms of Tl, Pb, Bi and Po, the cohesive energy is too high.", "A label such as O1 counts that element's sites, in the structure's order.", "The formation energy is relative to bcc K, fcc Pb, fcc Rh and O₂ molecules.", "Our list of phases has no other structure of this formula, so none was compared."], "caution": "Some of these results are doubtful; see the notes after them.", "structure": {"cell": {"a": 6.336, "b": 7.032, "c": 9.441}, "sites": [["K", "4e", 0, 0.25, 0.6455], ["Pb", "4a", 0, 0, 0], ["Rh", "4c", 0.25, 0.25, 0.25], ["O", "8h", 0, 0.0678, 0.2381], ["O", "8i", 0.2301, 0.25, 0.0373]], "relaxed_in": "r²SCAN", "before_relaxation": {"source": "a calculated one from the Alexandria database", "space_group": "Imma", "cell": {"a": 6.449, "b": 7.106, "c": 9.641}, "sites": [["K", "4e", 0, 0.25, 0.6411], ["Pb", "4a", 0, 0, 0], ["Rh", "4c", 0.25, 0.25, 0.25], ["O", "8h", 0, 0.0681, 0.2394], ["O", "8i", 0.2319, 0.25, 0.0399]]}}, "values": {"formation_energy_eV_per_atom": -1.166, "energy_above_hull_meV_per_atom": 70, "cohesive_energy_eV_per_atom": 4.09, "band_gap_eV": 0.75, "gap_is_direct": false, "least_direct_gap_eV": 0.76, "density_g_per_cm3": 6.52, "volume_Å3_per_atom": 15.02, "magnetic_order": "none", "formation_energy_with_spin_orbit_eV_per_atom": -1.132, "band_gap_with_spin_orbit_eV": 0.74, "least_direct_gap_with_spin_orbit_eV": 0.74, "dimensions_of_bonding": 3, "is_polar": false, "nearest_neighbours_Å": {"Rh–O": 2.01, "Pb–O": 2.3, "K–O": 2.43}, "neighbours": {"K": "4 O (2 at 2.43 and 2 at 2.49 Å) [KO₄, with angles of 89, 108 and 128°]", "Pb": "6 O (2 at 2.30 and 4 at 2.31 Å)", "Rh": "6 O (2 at 2.01 and 4 at 2.04 Å) [RhO₆ octahedron, angles 78 to 102°]", "O1": "2 Rh at 2.04 Å (102° apart), 1 Pb at 2.30 Å and 1 K at 2.49 Å", "O2": "1 Rh at 2.01 Å, 2 Pb at 2.31 Å and 1 K at 2.43 Å"}, "shortest_distances_of_other_pairs_Å": {"Rh–Rh": 3.17, "Pb–Rh": 3.34, "Pb–Pb": 3.52, "K–K": 3.73, "K–Pb": 3.78, "K–Rh": 3.98}, "lowest_mixture_of_other_formulas": [{"formula": "Pb2Rh2O7", "space_group": "Fd-3m", "share_of_atoms": 0.393, "formation_energy_eV_per_atom": -1.11, "structure_is_by_analogy": true}, {"formula": "K2PbRh2O6", "space_group": "C2/m", "share_of_atoms": 0.393, "formation_energy_eV_per_atom": -1.273, "structure_is_by_analogy": true}, {"formula": "K2PbO3", "space_group": "P6_3/mcm", "share_of_atoms": 0.214, "formation_energy_eV_per_atom": -1.402, "structure_is_from": "the Materials Project"}], "energy_above_that_mixture_meV_per_atom": 70}, "notes_on_the_results": {"notes": ["Through its 6 O, Pb shares edges with 2 Pb and 4 Rh. Through its 6 O, Rh shares edges with 4 Pb and 2 Rh. That count leaves out K.", "No moments survive from a start with parallel spins.", "The band gap is indirect, from the zone-boundary point k = (0, 0.5, 0.5) to the zone-boundary point k = (0, 0, 1). The least direct gap lies at the zone-boundary point k = (0, 0, 1). Here k is in the reciprocal axes of the conventional cell.", "In our tests on compounds of Rh, Ir, Pd, Pt or Au with oxygen or a halogen, so narrow a gap in r²SCAN was typically 45 to 65% narrower than HSE06's, which may itself be too wide."]}, "run_times": {"relaxation_and_ground_state": ["The learned potential PET-MAD, first guess at the structure, which DFT may not use (14 atoms): 11 s on 4 vCPUs (Intel Xeon).", "r²SCAN single point, 4 runs (14 atoms): from 15 s (72 k-points) to 28 s (48 k-points, spin-polarised) on 4 vCPUs (Intel Xeon), summing to 93 s.", "r²SCAN relaxation (14 atoms, 108 k-points, 6 steps): 10 s on 16 vCPUs (Intel Xeon).", "r²SCAN single point with band energies (14 atoms, 5×5×5 k-mesh, bands at 102 k-points): 10 s on 16 vCPUs (Intel Xeon).", "r²SCAN single point with band energies (14 atoms, 5×5×5 k-mesh, bands at 9 k-points): 19 s on 4 vCPUs (Intel Xeon).", "r²SCAN+SOC single point with band energies (14 atoms, 72 k-points, bands at 9 k-points): 14 s on 16 vCPUs (Intel Xeon).", "Together these used 17 vCPU-minutes."]}}